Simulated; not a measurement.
{"formula": "Mn3(AsO4)(OH)4", "space_group": "Pnma", "property": "band gap", "method": {"name": "HSE06, without phonons or spin–orbit coupling", "program": "dft", "known_error": "In our tests on 44 magnetic insulators of 3d metals, HSE06 missed the measured gap, mostly an edge of absorption, by 0.7 eV on average, and was usually too wide."}, "notes": ["Excitations within a partly filled d shell can absorb light far below this gap.", "Coordinates of k are in the reciprocal axes of the conventional cell.", "The remaining notes are on the crystal's structure and ground state.", "r²SCAN+U can choose the wrong magnetic order, or give one to a crystal that really has none."], "structure": {"cell": {"a": 9.513, "b": 13.084, "c": 5.371}, "sites": [["Mn", "4a", 0, 0, 0], ["Mn", "8d", 0.0228, 0.1305, 0.4849], ["H", "8d", 0.1762, 0.1357, 0.0505], ["H", "8d", 0.2003, 0.522, 0.6966], ["As", "4c", 0.3489, 0.25, 0.5247], ["O", "4c", 0.1707, 0.25, 0.5546], ["O", "4c", 0.3995, 0.25, 0.2206], ["O", "8d", 0.0901, 0.6441, 0.1708], ["O", "8d", 0.0991, 0.5053, 0.6883], ["O", "8d", 0.143, 0.0821, 0.1592]], "relaxed_in": "r²SCAN+U (U = 1.7 eV on Mn)", "starting_structure": "a measured one from the Crystallography Open Database"}, "values": {"band_gap_eV": 2.98, "gap_type": "indirect", "valence_top_at": "Γ", "conduction_bottom_at": "zone-boundary point k = (0.5, 0, 0.5)", "least_direct_gap_eV": 3.02, "least_direct_gap_at": "zone-boundary point k = (0.5, 0, 0.5)", "sizes_of_the_largest_moments_within_atomic_spheres_μB": {"Mn": 4.25}}, "ground_state": {"method": "r²SCAN+U", "program": "dft", "energy_above_hull_meV_per_atom": 0, "band_gap_eV": 1.62, "magnetic_order": "antiferromagnetic"}, "run_times": {"this_property": ["HSE06 single point with band energies (64 atoms, 18 k-points, bands at 7 k-points, spin-polarised): 97 s on 32 vCPUs (Intel Xeon)."]}}